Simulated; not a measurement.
{"property": "how strain changes a hop's barrier", "host": "hcp Ti", "formula": "Ti", "defect": "Sn on a site of Ti paired with a vacancy of Ti", "symbol": "Sn_Ti–v_Ti", "method": "Plane-wave PAW DFT, in a supercell of 96 sites with 4×4×3 k-points, Methfessel–Paxton smearing of 0.2 eV and the defect's own symmetry, at 0 K and without vibrations, dispersion or spin–orbit coupling. The starts are the lowest form and the highest saddle of the lowest path for long-range travel that a search with elastic bands had found in r²SCAN, without strain and with an older build. That path keeps the vacancy within 4.2 Å of the guest. PBEsol relaxed the atoms to 0.005 eV/Å without strain, and to 0.01 at each strain of the series. The saddle, to twice those forces, came from a minimum-mode search on 2×2×2 k-points that tested its curvature and order once but not its ends, and was mostly followed by relaxations across that mode and our own Newton steps along it. r²SCAN and RPBE each moved the atoms again, without strain. Each method has its own lattice and elastic constants, and its cutoff's middle is 390 eV in PBEsol, 450 eV in r²SCAN and 390 eV in RPBE. Each relaxed cell was searched for lower electronic states of that symmetry. A strained one starts from the unstrained structure and magnetic order, so another form may come lower under strain. Dipoles come from the stress less the perfect supercell's, averaged over the defect's own symmetry.", "known_error": "This kind missed its check against measurements. The main methods missed five measured migration volumes, all small and four of them in metals, by 93% of their mean size on average, and one in its sign. PBEsol came within 15% on average of ten activation volumes of diffusion in Cu, Ag, Au and Al, but those are mostly the vacancy's formation. Five interstitials' anisotropies at rest in bcc metals came within 4% on average, though four were measured only as one range. No compound or saddle's anisotropy was checked. The k-mesh suits the barrier and the migration volume, in which its error mostly cancels, but is coarse for each state's own relaxation volume and dipole. ", "definitions": "Strain and stress are positive in tension. The conventional cell's a lies along x and its b in the plane of x and y, and tensors are listed as xx, yy, zz, yz, xz and xy. The elastic dipole is minus the formation energy's slope in the strain, with the atoms' chemical potentials fixed. The relaxation volume is that energy's slope in the pressure, where 1 Å³ is 6.24 meV/GPa. It's the crystal's change of volume at a fixed number of sites. An atom's listed neighbours are only its nearest, and may leave out bonds that are over about a tenth longer. So these volumes and the series leave out the new site that a vacancy's atom may take elsewhere, which its formation volume and enthalpy would include. The barrier is the saddle's energy over the lowest form's, which needn't lie beside it, and leaves out the defect's formation. The migration dipole is the saddle's less the mean over the lowest form's orientations, and a positive migration volume means that pressure raises the barrier. Under biaxial strain the crystal is a film on the named plane with a free face, and under uniaxial stress a bar along the named direction with free sides, both by linear elasticity. Slopes are for the printed orientation under each equivalent plane or direction. The series takes at each sign the one that lowers the energy most, as if the defect could turn, and does so for the form and the saddle separately, so it gives the easiest copy of this hop, which needn't be enough for long-range travel. The barrier's slopes hold only while a strain splits the lowest form's orientations by less than kT.", "notes": ["In this host the slopes under biaxial strain or uniaxial stress may depend on the k-mesh. In three of eight repeats on a finer k-mesh in non-cubic metals, a single defect's slope under biaxial strain or uniaxial stress moved by 12 to 17%, while its volume held.", "Another saddle on the path lay within 0.15 eV of this one, and could become the highest under strain.", "Another form lay within 0.15 eV of the lowest, and could fall below it under strain.", "Without strain, one such path runs only within one plane, or any equivalent one, and the search found none as low that spreads further."], "host_crystal": {"space_group": "P6_3/mmc", "a_b_c_Å": {"PBEsol": [2.901, 2.901, 4.589], "r²SCAN": [2.935, 2.935, 4.637], "RPBE": [2.967, 2.967, 4.695]}, "volume_per_atom_Å3": {"PBEsol": 16.72, "r²SCAN": 17.3, "RPBE": 17.89}, "bulk_modulus_GPa": {"PBEsol": 120, "r²SCAN": 118, "RPBE": 106}, "elastic_constants_in_PBEsol_GPa": {"C11": 178, "C12": 95, "C13": 82, "C33": 201, "C44": 41, "C66": 41}}, "lowest_form": {"structure_in_PBEsol": {"point_group_within_0.04_Å": "m", "in_words": "One Sn has 11 Ti at 2.85 to 2.93 Å, and lies on a site of Ti, which in the perfect crystal has 12 neighbours at a mean 2.87 Å. A site of Ti, which in the perfect crystal has 12 neighbours at a mean 2.87 Å, is empty, with 1 Sn at 2.77 Å and 11 Ti at 2.79 to 2.97 Å from its middle.", "nearest_atoms_Å": ["Sn -0.71 0.41 -1.11", "Ti 0.70 -2.07 3.35", "Ti 2.14 0.42 3.35", "Ti 0.68 -2.10 -1.12", "Ti 2.16 0.46 -1.12", "Ti -0.76 0.44 3.38", "Ti -0.66 2.11 1.17", "Ti -2.16 -0.48 1.17", "Ti 0.74 -0.43 -3.45", "Ti 2.20 -2.90 1.12", "Ti 3.61 -0.46 1.12", "Ti -0.75 2.10 -3.50", "Ti 0.73 2.95 -1.20", "Ti -2.19 -0.40 -3.50", "Ti -2.19 -2.11 -1.20", "Ti -2.21 2.93 -1.17", "Ti -3.64 0.45 -1.17", "Ti 2.17 2.17 1.14", "Ti -0.80 -2.97 1.14"]}, "elastic_dipole_eV": {"PBEsol": [-3.2, -2.1, -1.1, 0.1, -0.1, 0.9], "r²SCAN": [-2.9, -1.9, -1.8, 0.1, -0.1, 0.8], "RPBE": [-2.5, -1.7, -0.9, 0.1, -0.1, 0.7]}, "relaxation_volume_Å3": {"PBEsol": -2.9, "r²SCAN": -3.0, "RPBE": -2.6}}, "saddle": {"structure_in_PBEsol": {"point_group_within_0.04_Å": "1", "in_words": "One Sn has 12 Ti at 2.85 to 2.96 Å, and lies on a site of Ti, which in the perfect crystal has 12 neighbours at a mean 2.87 Å. A site of Ti, which in the perfect crystal has 12 neighbours at a mean 2.87 Å, is empty, with 1 Ti at 1.95 Å, 10 Ti at 2.67 to 3.01 Å and 1 Ti at 3.19 Å from its middle. The host's other largest moves are Ti by 1.02 Å and Ti by 0.31 Å.", "nearest_atoms_Å": ["Sn 0.00 1.64 -1.12", "Ti 0.75 0.15 1.24", "Ti 0.01 -3.19 3.29", "Ti 0.02 -3.24 -1.06", "Ti -1.38 -0.74 3.35", "Ti -2.80 -1.67 1.12", "Ti -1.42 -0.84 -1.15", "Ti 0.16 3.33 1.17", "Ti 2.85 1.71 -1.07", "Ti 1.47 0.90 -3.48", "Ti -1.46 -4.13 1.13", "Ti -1.66 1.08 1.17", "Ti 1.49 -4.11 1.13", "Ti 2.90 -1.69 1.14", "Ti -1.47 0.84 -3.49", "Ti -0.04 3.37 -3.47", "Ti -1.47 4.18 -1.12", "Ti 1.53 -0.88 -1.29", "Ti -2.96 1.76 -1.23", "Ti 1.48 4.21 -1.20"]}, "change_in_the_cell's_moment_μB": {"PBEsol": 0.0, "r²SCAN": 2.3, "RPBE": 1.4}, "guest's_moment_μB": {"PBEsol": 0.0, "r²SCAN": 0.0, "RPBE": 0.0}, "elastic_dipole_eV": {"PBEsol": [-2.5, -5.5, -2.6, 0.7, 0.0, -4.4], "r²SCAN": [0.0, -5.4, -2.2, 0.6, 0.1, -4.9], "RPBE": [-0.9, -4.9, -2.1, 0.6, 0.0, -4.4]}, "relaxation_volume_Å3": {"PBEsol": -4.8, "r²SCAN": -3.4, "RPBE": -4.0}}, "hop": {"largest_moves_between_its_ends": "Ti by (1.5, 2.7, 0.0) Å", "barrier_eV": {"PBEsol": 0.51, "r²SCAN": 0.52, "RPBE": 0.6}, "migration_dipole_eV": {"PBEsol": [0.1, -2.8, -1.6, 0.7, 0.0, -4.4], "r²SCAN": [2.4, -3.0, -0.4, 0.6, 0.1, -4.9], "RPBE": [1.2, -2.8, -1.1, 0.6, 0.0, -4.4]}, "migration_volume_Å3": {"PBEsol": -1.9, "r²SCAN": -0.5, "RPBE": -1.4}, "slopes_of_the_barrier": {"meV_per_%_of_biaxial_strain": {"(0 0 1)": {"PBEsol": 14, "r²SCAN": 3, "RPBE": 7}}, "meV_per_%_of_strain_under_uniaxial_stress": {"[1 0 0]": {"PBEsol": -17, "r²SCAN": -37, "RPBE": -26}, "[1 1 0]": {"PBEsol": 69, "r²SCAN": 78, "RPBE": 69}, "[0 1 0]": {"PBEsol": -40, "r²SCAN": -39, "RPBE": -37}}}, "classical_rates_with_an_assumed_prefactor_of_1e13_per_s": {"at_400_°C": {"log10_of_hops_per_s": {"PBEsol": 9.2, "r²SCAN": 9.1, "RPBE": 8.5}, "factor_at_1_GPa_of_pressure": {"PBEsol": 1.2, "r²SCAN": 1.1, "RPBE": 1.2}, "range_of_the_methods_in_decades": 0.7}}}, "agreement_of_the_methods": "Each of the defect's volumes and slopes has 3 methods. Of the 7 that aren't close to zero, they agree on every sign, and their range is a median 28% of the largest size.", "series_in_PBEsol": {"hydrostatic_pressure": {"volume_change_%": [-1.5, 0.0, 1.5], "pressure_GPa": [1.85, 0.0, -1.74], "lowest_form": {"mean_distance_from_Sn_to_its_11_nearest_Ti_Å": [2.881, 2.897, 2.912], "mean_distance_from_an_empty_site_of_Ti_to_its_neighbours_Å": [2.835, 2.854, 2.873]}, "saddle": {"mean_distance_from_Sn_to_its_12_nearest_Ti_Å": [2.889, 2.904, 2.919], "mean_distance_from_an_empty_site_of_Ti_to_its_neighbours_Å": [2.776, 2.793, 2.808]}, "barrier_eV": [0.489, 0.511, 0.531]}, "biaxial_strain_on_(0 0 1)": {"strain_%": [-2.0, -1.0, 0.0, 1.0, 2.0], "stress_GPa": [-4.26, -2.1, 0.0, 2.02, 3.93], "volume_change_per_unit_strain": 1.18, "lowest_form": {"mean_distance_from_Sn_to_its_11_nearest_Ti_Å": [2.874, 2.886, 2.897, 2.907, 2.918], "mean_distance_from_an_empty_site_of_Ti_to_its_neighbours_Å": [2.83, 2.842, 2.854, 2.865, 2.876]}, "saddle": {"mean_distance_from_Sn_to_its_12_nearest_Ti_Å": [2.884, 2.894, 2.904, 2.913, 2.922], "mean_distance_from_an_empty_site_of_Ti_to_its_neighbours_Å": [2.772, 2.782, 2.793, 2.802, 2.812]}, "barrier_eV": [0.46, 0.491, 0.511, 0.518, 0.506]}, "uniaxial_stress_along_[1 0 0]_unless_another_is_named": {"strain_%": [-1.0, 0.0, 1.0], "stress_GPa": [-1.24, 0.0, 1.11], "volume_change_per_unit_strain": 0.34, "lowest_form": {"direction": ["[1 0 0]", null, "[1 1 0]"], "mean_distance_from_Sn_to_its_11_nearest_Ti_Å": [2.893, 2.897, 2.898], "mean_distance_from_an_empty_site_of_Ti_to_its_neighbours_Å": [2.85, 2.854, 2.856]}, "saddle": {"direction": ["[1 1 0]", null, "[0 1 0]"], "mean_distance_from_Sn_to_its_12_nearest_Ti_Å": [2.902, 2.904, 2.908], "mean_distance_from_an_empty_site_of_Ti_to_its_neighbours_Å": [2.794, 2.793, 2.792]}, "barrier_eV": [0.447, 0.511, 0.481]}}, "run_times": ["PBEsol relaxation and search for lower states of the perfect supercell, in the DFT code (96 atoms): 50 s on 32 vCPUs (AMD EPYC).", "PBEsol relaxation and search for lower states, in the DFT code (95 atoms): 951 s on 32 vCPUs (Intel Xeon).", "PBEsol relaxations and searches for lower states under strain of the perfect supercell, in the DFT code, 5 runs (96 atoms): 106 to 193 s each on 32 vCPUs (AMD EPYC).", "PBEsol relaxations and searches for lower states under strain, in the DFT code, 3 runs (95 atoms): 842 to 1,191 s each on 32 vCPUs (AMD EPYC, Intel Xeon).", "PBEsol saddle search, in the DFT code (95 atoms): 1,445 s on 32 vCPUs (Intel Xeon).", "PBEsol saddle search and search for lower states, in the DFT code (95 atoms): 561 s on 32 vCPUs (Intel Xeon).", "PBEsol saddle searches and searches for lower states under strain, in the DFT code, 3 runs (95 atoms): 883 to 1,823 s each on 32 vCPUs (AMD EPYC, AMD EPYC 9755).", "r²SCAN relaxation and search for lower states of the perfect supercell, in the DFT code (96 atoms): 77 s on 32 vCPUs (AMD EPYC).", "r²SCAN relaxation and search for lower states, in the DFT code (95 atoms): 1,337 s on 32 vCPUs (Intel Xeon).", "r²SCAN saddle search and search for lower states, in the DFT code (95 atoms): 2,768 s on 32 vCPUs (AMD EPYC).", "RPBE relaxation and search for lower states of the perfect supercell, in the DFT code (96 atoms): 51 s on 32 vCPUs (AMD EPYC).", "RPBE relaxation and search for lower states, in the DFT code (95 atoms): 572 s on 32 vCPUs (AMD EPYC 9755).", "RPBE saddle search and search for lower states, in the DFT code (95 atoms): 6,397 s on 32 vCPUs (Intel Xeon)."]}